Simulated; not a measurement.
{"material": "amorphous SiO₂/largely crystalline HfO₂ with an oxide layer of 75% Bi and 25% La", "family": "dipole layers between amorphous silica and largely crystalline hafnia", "design": {"dopant": "La", "codopant": "Bi", "share": 75}, "added_cations_1e14_per_cm2": {"Bi": 5.44, "La": 1.81}, "method": "Learned potentials made this structure. NEP89 quenched the two films, and PET-MAD relaxed them, and then, with every mass set to 25 u, melted the middle of the stack at 5000 K, held it at 3200 K for 4.5 ps, cooled it to 1400 K in 9 ps and then to 100 K, and relaxed it. r²SCAN at 500 eV (PAW, Γ point, dipole correction) then relaxed it for up to 12 steps, towards 0.12 eV/Å. Atoms tagged 0 stayed where the potentials put them, and those tagged 2 moved as one body. The undoped stacks' and crystalline oxides' values were calculated beforehand in the DFT code, with the same PAW files. A threshold shift is the vacuum step of a blank, which is the same stack with a layer of HfO₂, less this stack's.", "check_against_measurements": "This method missed its check: for six elements, differences between mean shifts were 0.32 V off, where 0.25 was allowed and predicting no change gives 0.44. That supports a large change's direction, and not its size. The other quantities are unchecked. No measured shift was compared for Bi.", "limits": "There is no silicon channel, gate metal or fixed charge, and the layer was put at the interface by hand. The potentials have no explicit long-range electrostatics. PET-MAD's energies favour large dipoles more than r²SCAN's do, so it probably exaggerates differences between layers. The slab's free faces can set its gap. The melt's height is fixed by an assumed volume for each oxide, which the added thickness mostly repeats.", "note": "This is one small glass. Its step scatters from glass to glass by 0.6 to 1.2 V, depending on the layer, so only the mean of many is a prediction. A state's shares are as the DFT code divides it among the atoms, and another division would give other shares.", "zero_of_the_shifts": "The blank only adds HfO₂ to HfO₂, which should shift nothing, yet its vacuum step lies 0.26 ± 0.05 V from that of the stack with no layer, for an unknown cause. So the zero of these shifts is unsure by about that much, and those from the blank were mostly more negative than the measured ones.", "threshold_shift_of_all_cells_V": {"mean": -0.705, "standard_error": 0.06, "cells": 126, "mean_from_the_stack_with_no_layer": -0.448}, "r2SCAN": {"vacuum_step_hafnia_less_silica_eV": 0.157, "slab_gap_eV": 2.973, "highest_filled_state_shares": {"O": 0.95, "Si": 0.0, "Hf": 0.04, "Bi": 0.0, "La": 0.0}, "lowest_empty_state_shares": {"O": 0.42, "Si": 0.01, "Hf": 0.04, "Bi": 0.53, "La": 0.0}, "threshold_shift_V": -1.749, "largest_force_left_eV_per_angstrom": 0.087, "dopants": {"Bi": {"effective_coordination_number": 3.69, "oxygen_bond_angstrom": 2.172, "share_of_its_oxygens_on_Si": 0.39, "share_of_its_oxygens_on_Hf": 0.57}, "La": {"effective_coordination_number": 5.6, "oxygen_bond_angstrom": 2.438, "share_of_its_oxygens_on_Si": 0.45, "share_of_its_oxygens_on_Hf": 0.45}}, "Si_O_Si_bridges": 43, "oxygens_on_one_Si": 10, "O_O_bonds": 0}, "structure_from_the_learned_potentials": {"cell_angstrom": [10.5, 10.5, 30.0], "elements": "O O O Si O O Si O O Si Si Si O O Si Si O Si O Si O Si Si Si O O Si O Si O O O Si Si O O Si O O Si O O Si O O O O O O O O O O Si O Si Si O O Si O O O O O O O O Si O O O O O O O Hf Hf Hf Hf Hf Hf O Hf O Hf O O O O Hf O Hf O O O Hf O O Hf O O O O O O Hf Hf O O O O Hf Hf O O O O O O O O O O Hf O O O O O Hf Hf Hf Hf O Hf O Hf O O O O O Hf O O O Bi O O O La O O O La O Bi Bi Bi O Bi O Bi", "tags": "10010000100000111011110111110010001010000100001011110011000110000111010121122221211111121222112222112211111121212121211121222121221122221212122111111111111111111111", "positions_angstrom": [[3.298, 8.12, 11.79], [1.394, 6.51, 7.637], [8.62, 4.161, 5.38], [0.477, 6.597, 11.268], [8.257, 10.079, 8.92], [5.277, 7.773, 5.852], [3.845, 8.242, 6.42], [9.301, 0.424, 6.818], [4.923, 8.755, 10.01], [4.896, 7.31, 9.13], [1.675, 0.043, 9.005], [8.517, 4.153, 8.508], [9.757, 8.275, 7.551], [2.667, 0.768, 7.968], [8.43, 9.87, 10.594], [7.164, 2.214, 11.153], [5.878, 2.29, 12.195], [6.628, 7.547, 6.706], [4.387, 6.202, 10.181], [3.796, 9.439, 10.964], [4.141, 2.107, 10.206], [10.359, 9.205, 12.823], [4.367, 3.67, 6.423], [3.237, 5.556, 14.251], [7.365, 5.778, 12.212], [0.515, 7.78, 12.358], [8.465, 4.931, 11.413], [5.638, 2.424, 15.579], [2.022, 5.938, 6.255], [6.277, 7.185, 8.272], [7.741, 8.524, 11.129], [3.202, 4.806, 6.288], [3.911, 0.792, 6.958], [8.727, 9.536, 7.469], [6.57, 2.614, 9.7], [3.847, 7.892, 8.024], [1.376, 0.133, 15.323], [3.892, 2.138, 6.0], [4.679, 3.568, 8.012], [0.535, 7.675, 8.358], [0.061, 2.708, 6.549], [8.175, 3.337, 11.802], [7.195, 4.681, 6.05], [7.486, 8.92, 6.638], [1.434, 8.998, 8.602], [0.747, 5.16, 5.538], [9.918, 9.945, 11.388], [3.81, 9.864, 6.177], [0.04, 7.113, 9.803], [7.735, 0.738, 11.178], [7.716, 6.18, 14.847], [1.955, 5.932, 11.183], [7.202, 4.192, 7.588], [10.064, 4.243, 6.199], [0.905, 10.085, 13.761], [3.427, 6.524, 11.489], [5.148, 2.332, 8.94], [7.341, 6.294, 5.989], [0.371, 0.977, 8.804], [4.377, 1.695, 11.766], [2.503, 10.311, 10.403], [2.702, 7.331, 5.665], [9.688, 4.899, 7.651], [8.979, 2.593, 8.624], [5.714, 4.137, 5.572], [9.978, 5.395, 11.765], [3.366, 2.447, 12.732], [8.273, 4.989, 9.833], [9.943, 1.676, 7.673], [4.027, 5.745, 12.771], [5.21, 1.019, 7.954], [0.097, 0.055, 16.282], [9.944, 0.841, 24.62], [8.308, 4.275, 18.875], [7.635, 1.584, 17.98], [1.195, 3.234, 22.604], [2.948, 4.652, 23.085], [1.195, 1.989, 24.192], [8.201, 7.234, 24.195], [9.953, 5.625, 19.289], [6.447, 4.653, 23.085], [8.214, 3.03, 20.452], [6.278, 9.682, 20.856], [8.217, 8.28, 20.445], [1.511, 1.702, 18.74], [2.928, 0.415, 19.404], [9.859, 1.909, 20.267], [8.206, 8.483, 22.613], [8.176, 6.783, 18.907], [1.197, 5.762, 22.805], [9.948, 9.898, 23.098], [1.198, 8.483, 22.612], [1.158, 2.931, 20.469], [4.676, 6.79, 18.962], [9.951, 8.53, 24.575], [2.946, 8.532, 24.568], [8.196, 1.987, 24.19], [2.944, 3.284, 24.56], [1.859, 1.717, 15.083], [6.425, 5.668, 19.21], [9.945, 3.283, 24.565], [4.696, 0.513, 22.801], [9.973, 9.585, 20.925], [2.897, 7.125, 20.758], [4.462, 9.46, 18.831], [3.015, 4.363, 20.969], [4.691, 8.181, 20.527], [2.921, 5.633, 19.333], [4.698, 5.766, 22.797], [9.883, 4.368, 20.983], [6.444, 3.283, 24.556], [1.201, 6.909, 18.869], [2.944, 9.9, 23.094], [6.377, 0.279, 18.995], [2.951, 6.089, 24.613], [6.42, 4.368, 20.876], [8.198, 0.51, 22.806], [10.063, 5.598, 17.113], [8.023, 9.581, 18.938], [2.957, 1.839, 20.838], [2.946, 0.843, 24.616], [4.559, 4.217, 18.939], [1.194, 0.511, 22.807], [4.694, 3.24, 22.602], [6.446, 9.901, 23.094], [4.543, 1.561, 18.782], [6.448, 6.09, 24.613], [2.706, 5.393, 17.227], [8.202, 3.234, 22.604], [8.199, 5.763, 22.801], [8.187, 5.175, 16.479], [4.714, 2.931, 20.486], [4.695, 1.989, 24.186], [4.699, 7.236, 24.192], [9.947, 6.088, 24.618], [9.948, 4.649, 23.09], [1.906, 4.597, 14.134], [1.198, 7.235, 24.196], [6.397, 5.301, 17.221], [6.449, 8.532, 24.565], [2.97, 9.643, 20.996], [4.697, 8.488, 22.609], [6.444, 0.843, 24.614], [1.141, 8.297, 20.504], [2.709, 9.92, 15.989], [2.821, 6.964, 14.847], [9.953, 7.091, 20.692], [7.389, 1.333, 15.938], [1.402, 9.564, 18.917], [4.492, 0.073, 11.914], [5.942, 10.266, 16.866], [6.324, 4.175, 14.032], [9.061, 8.824, 13.723], [8.119, 3.49, 15.462], [4.38, 4.732, 15.039], [3.902, 3.273, 16.853], [6.54, 1.838, 20.403], [1.411, 2.757, 13.347], [1.309, 6.818, 16.592], [7.333, 7.778, 13.165], [1.175, 4.394, 19.167], [10.135, 0.348, 18.505], [6.456, 7.146, 20.723], [4.427, 8.845, 16.728]]}, "structure_after_r2SCAN": {"cell_angstrom": [10.5, 10.5, 30.0], "elements": "O O O Si O O Si O O Si Si Si O O Si Si O Si O Si O Si Si Si O O Si O Si O O O Si Si O O Si O O Si O O Si O O O O O O O O O O Si O Si Si O O Si O O O O O O O O Si O O O O O O O Hf Hf Hf Hf Hf Hf O Hf O Hf O O O O Hf O Hf O O O Hf O O Hf O O O O O O Hf Hf O O O O Hf Hf O O O O O O O O O O Hf O O O O O Hf Hf Hf Hf O Hf O Hf O O O O O Hf O O O Bi O O O La O O O La O Bi Bi Bi O Bi O Bi", "tags": "10010000100000111011110111110010001010000100001011110011000110000111010121122221211111121222112222112211111121212121211121222121221122221212122111111111111111111111", "positions_angstrom": [[3.214, 8.077, 11.728], [1.394, 6.51, 7.637], [8.62, 4.161, 5.38], [0.378, 6.528, 11.187], [8.257, 10.079, 8.92], [5.277, 7.773, 5.852], [3.845, 8.242, 6.42], [9.301, 0.424, 6.818], [4.892, 8.749, 10.004], [4.896, 7.31, 9.13], [1.675, 0.043, 9.005], [8.517, 4.153, 8.508], [9.757, 8.275, 7.551], [2.667, 0.768, 7.968], [8.314, 9.811, 10.567], [7.103, 2.168, 11.163], [5.782, 2.264, 12.159], [6.628, 7.547, 6.706], [4.362, 6.188, 10.151], [3.748, 9.404, 10.955], [4.111, 2.066, 10.164], [10.181, 9.06, 12.74], [4.367, 3.67, 6.423], [2.738, 5.394, 14.032], [7.246, 5.718, 12.196], [0.441, 7.699, 12.274], [8.356, 4.885, 11.41], [5.141, 2.194, 15.272], [2.022, 5.938, 6.255], [6.277, 7.185, 8.272], [7.608, 8.454, 11.008], [3.202, 4.806, 6.288], [3.911, 0.792, 6.958], [8.727, 9.536, 7.469], [6.559, 2.596, 9.695], [3.847, 7.892, 8.024], [0.922, 0.131, 15.19], [3.892, 2.138, 6.0], [4.679, 3.568, 8.012], [0.535, 7.675, 8.358], [0.061, 2.708, 6.549], [8.137, 3.277, 11.764], [7.195, 4.681, 6.05], [7.486, 8.92, 6.638], [1.434, 8.998, 8.602], [0.747, 5.16, 5.538], [9.795, 9.854, 11.332], [3.81, 9.864, 6.177], [-0.064, 7.094, 9.741], [7.624, 0.673, 11.192], [7.016, 6.275, 14.788], [1.865, 5.914, 10.971], [7.202, 4.192, 7.588], [10.064, 4.243, 6.199], [0.693, 9.98, 13.646], [3.311, 6.483, 11.393], [5.148, 2.332, 8.94], [7.341, 6.294, 5.989], [0.371, 0.977, 8.804], [4.301, 1.636, 11.727], [2.472, 10.316, 10.411], [2.702, 7.331, 5.665], [9.688, 4.899, 7.651], [8.979, 2.593, 8.624], [5.714, 4.137, 5.572], [9.884, 5.341, 11.695], [3.205, 2.338, 12.631], [8.187, 4.972, 9.818], [9.943, 1.676, 7.673], [3.783, 5.676, 12.702], [5.21, 1.019, 7.954], [-0.457, 0.064, 15.964], [9.144, 0.325, 24.239], [7.522, 3.93, 18.56], [6.92, 1.385, 17.998], [0.394, 2.718, 22.223], [2.147, 4.135, 22.704], [0.394, 1.472, 23.811], [7.4, 6.717, 23.814], [9.219, 5.109, 18.956], [5.646, 4.136, 22.704], [7.395, 2.514, 20.011], [5.501, 9.171, 20.492], [7.424, 7.818, 20.036], [0.723, 1.241, 18.398], [2.165, -0.052, 18.976], [9.088, 1.411, 19.921], [7.406, 7.966, 22.232], [7.374, 6.364, 18.316], [0.396, 5.246, 22.424], [9.147, 9.381, 22.717], [0.398, 7.967, 22.231], [0.384, 2.445, 20.123], [3.871, 6.336, 18.607], [9.15, 8.013, 24.193], [2.146, 8.015, 24.187], [7.395, 1.47, 23.809], [2.144, 2.768, 24.179], [1.435, 1.703, 14.871], [5.581, 5.166, 18.853], [9.145, 2.766, 24.184], [3.895, -0.003, 22.42], [9.188, 9.089, 20.527], [2.123, 6.63, 20.431], [3.773, 9.022, 18.421], [2.204, 3.84, 20.602], [3.907, 7.707, 20.143], [2.156, 5.154, 19.008], [3.897, 5.25, 22.416], [9.104, 3.842, 20.604], [5.643, 2.766, 24.175], [0.476, 6.459, 18.541], [2.144, 9.383, 22.713], [5.634, -0.125, 18.728], [2.15, 5.572, 24.232], [5.636, 3.862, 20.496], [7.398, -0.007, 22.425], [9.426, 5.211, 16.808], [7.228, 9.151, 18.566], [2.17, 1.31, 20.467], [2.145, 0.327, 24.235], [3.808, 3.781, 18.639], [0.393, -0.005, 22.426], [3.893, 2.723, 22.22], [5.645, 9.384, 22.712], [3.794, 1.129, 18.443], [5.647, 5.573, 24.231], [1.959, 4.944, 16.897], [7.401, 2.718, 22.223], [7.398, 5.246, 22.42], [7.447, 5.239, 16.407], [3.918, 2.43, 20.158], [3.894, 1.473, 23.805], [3.898, 6.719, 23.81], [9.146, 5.571, 24.236], [9.147, 4.133, 22.708], [1.414, 4.53, 13.604], [0.397, 6.718, 23.815], [5.56, 4.827, 16.848], [5.648, 8.015, 24.184], [2.198, 9.147, 20.567], [3.896, 7.972, 22.228], [5.643, 0.326, 24.233], [0.369, 7.833, 20.134], [2.209, 10.027, 16.042], [2.345, 6.775, 14.689], [9.131, 6.611, 20.272], [6.933, 1.353, 15.859], [0.613, 9.094, 18.526], [4.451, 0.02, 11.913], [5.383, 10.114, 16.563], [5.783, 4.139, 13.967], [8.888, 8.599, 13.604], [7.524, 3.483, 15.373], [3.707, 4.387, 14.805], [3.302, 2.858, 16.516], [5.701, 1.325, 20.223], [1.16, 2.578, 12.994], [0.631, 6.429, 16.339], [7.062, 7.735, 13.055], [0.405, 3.925, 18.818], [9.4, -0.068, 18.179], [5.709, 6.649, 20.3], [3.899, 8.711, 16.284]]}, "run_times": ["melt and quench of 2 cells with the learned potential PET-MAD, 64 runs (164 atoms): 2,636 to 8,797 s each on 4 vCPUs (AMD EPYC, Intel Xeon).", "r²SCAN relaxation, 127 runs (164 atoms): 116 to 1,249 s each on 16 vCPUs (AMD EPYC, Intel Xeon).", "HSE06 single point, 4 runs (164 atoms): 659 to 1,110 s each on 16 vCPUs (Intel Xeon)."]}